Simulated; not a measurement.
{"formula": "Rb2SrBr4", "space_group": "Pbam", "property": "spin–orbit splittings at the band edges", "method": {"name": "r²SCAN with spin–orbit coupling", "program": "dft", "known_error": "In our tests on 11 semiconductors with no atom heavier than tellurium, r²SCAN's split-off energies were typically 5% under the measured ones (in Carrier and Wei, arXiv:cond-mat/0403409), while its gaps are usually too narrow, and its spin splittings have had only one test against measurement (Sakano et al., arXiv:1205.3005)."}, "notes": ["The bands, and so the gap, were made self-consistent with spin–orbit coupling, with no atom moved.", "The crystal has an inversion, which with time reversal keeps every level twofold, so no band's spins are split.", "The remaining notes are on the crystal's structure and ground state.", "The gap of a halide in r²SCAN+rVV10 is typically 25 to 35% too narrow, by our tests."], "caution": "Some of these results are doubtful; see the notes after them.", "structure": {"cell": {"a": 8.459, "b": 13.444, "c": 4.723}, "sites": [["Rb", "4g", 0.0806, 0.3194, 0], ["Sr", "2b", 0, 0, 0.5], ["Br", "4g", 0.2225, 0.052, 0], ["Br", "4h", 0.138, 0.7951, 0.5]], "relaxed_in": "r²SCAN+rVV10", "starting_structure": "a calculated one from the Alexandria database"}, "values": {"r²SCAN_gap_without_the_coupling_eV": 4.94, "r²SCAN_gap_with_the_coupling_eV": 4.82, "valence_top_at": "Γ", "conduction_bottom_at": "Γ", "valence_spin_splitting_meV": 0, "valence_spin_splitting_coefficient_α_eV_Å": 0, "conduction_spin_splitting_meV": 0, "conduction_spin_splitting_coefficient_α_eV_Å": 0}, "ground_state": {"method": "r²SCAN+rVV10", "program": "dft", "energy_above_hull_meV_per_atom": 12, "magnetic_order": "none"}, "notes_on_the_results": {"notes": ["Without the coupling, the valence edge at Γ has three levels within 142 meV. With it, the second pair of levels there lies 104 meV lower than the first, and the third 183 meV lower. The closest fit to one threefold level has a split-off energy of 94 meV. That doesn't count as a value, since without the coupling another level lies only 29 meV beyond them, and may be among those pairs.", "Without the coupling, the conduction edge isn't a threefold level that lies clear of the other bands, so it gets no split-off energy."]}, "run_times": {"this_property": ["r²SCAN single point, 2 runs (14 atoms): 16 s (24 k-points) and 22 s (72 k-points) on 4 vCPUs (Intel Xeon).", "r²SCAN single point with band energies (14 atoms, 24 k-points, bands at 86 k-points): 11 s on 16 vCPUs (AMD EPYC).", "r²SCAN single point with band energies (14 atoms, 24 k-points, bands at 19 k-points): 26 s on 4 vCPUs (Intel Xeon).", "r²SCAN+SOC single point with band energies (14 atoms, 24 k-points, with a search for the band edges over many further k-points): 22 s on 16 vCPUs (Intel Xeon).", "Together these used 13 vCPU-minutes."]}}